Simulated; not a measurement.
{"formula": "Ga4SnSb2Te", "space_group": "I-42m", "property": "Seebeck coefficient against doping and temperature", "of": {"carriers": "electrons"}, "method": {"name": "Boltzmann equation at a constant relaxation time, on HSE06's bands with spin–orbit coupling, as our own script fitted them to its levels and r²SCAN's", "program": "The DFT code and BoltzTraP2 26.3.1", "known_error": "In our tests on 16 doped crystals with gaps under 1 eV in r²SCAN, it missed 66 measured coefficients by 20 μV/K in the median, and nine in ten by under 70."}, "notes": ["BoltzTraP2 interpolated the bands from 198 k-points that symmetry leaves distinct, and misses further points near the edges by about 1 meV.", "Each mass is that of one parabolic band with as many electrons and the same conductivity or Seebeck coefficient. Those are of the electrons alone, and count the undoped crystal's own among them.", "The values without an axis are for grains of all orientations side by side.", "While one sign of carrier conducts, the coefficient depends on how the relaxation time changes with energy, and not on its length. The second set of values has scattering in proportion to the density of states, which in doped crystals missed measurements by more, nearly always falling short, and sometimes had the wrong sign.", "Doping only moves the Fermi level in the static crystal's bands, which is crude at 10²¹ per cm³. Phonon drag and polarons are left out, and whether the crystal can be so doped or so heated isn't calculated.", "The remaining notes are on the crystal's structure and ground state.", "The ground state's two gaps alone don't show whether spin–orbit coupling has inverted the bands.", "Without spin–orbit coupling, a narrow gap in r²SCAN+rVV10 of a compound of Sb, Te, Hg or Tl can be too wide as well as too narrow.", "With spin–orbit coupling a gap in r²SCAN+rVV10 is usually too narrow, unless the bands are inverted, so it needn't be nearer the real one than the gap without."], "caution": "Some of these results are doubtful; see the notes after them.", "structure": {"cell": {"a": 6.131, "c": 12.32}, "sites": [["Ga", "8i", 0.2408, 0.2408, 0.1265], ["Sn", "2a", 0, 0, 0], ["Sb", "4d", 0, 0.5, 0.25], ["Te", "2b", 0, 0, 0.5]], "relaxed_in": "r²SCAN+rVV10", "starting_structure": "a calculated one from the Alexandria database"}, "values": {"net_doping_per_cm3": [1e+18, 1e+19, 1e+20, 1e+21], "seebeck_coefficient_microvolt_per_K": {"300 K": [-148, -126, -79, null], "600 K": [-361, -240, -140, null], "900 K": [-461, -333, -190, null]}, "seebeck_coefficient_with_scattering_by_density_of_states_microvolt_per_K": {"300 K": [-62, 61, -29, null], "600 K": [-174, -18, -16, null], "900 K": [-267, -98, -16, null]}, "seebeck_coefficient_by_axis_microvolt_per_K": {"a": {"300 K": [-150, -128, -77, null], "600 K": [-364, -242, -139, null], "900 K": [-463, -334, -189, null]}, "c": {"300 K": [-145, -120, -81, null], "600 K": [-355, -237, -141, null], "900 K": [-456, -332, -190, null]}}, "conductivity_over_relaxation_time_1e18_per_ohm_m_s": {"300 K": [0.48, 2.6, 17, null], "600 K": [0.29, 2.2, 17, null], "900 K": [0.23, 1.9, 16, null]}, "conductivity_over_relaxation_time_by_axis_1e18_per_ohm_m_s": {"a": {"300 K": [0.48, 2.6, 18, null], "600 K": [0.29, 2.3, 17, null], "900 K": [0.23, 1.9, 16, null]}, "c": {"300 K": [0.5, 2.6, 17, null], "600 K": [0.29, 2.2, 16, null], "900 K": [0.23, 1.9, 16, null]}}, "undoped_seebeck_coefficient_microvolt_per_K": {"600 K": -376, "900 K": -268}, "undoped_seebeck_coefficient_with_scattering_by_density_of_states_microvolt_per_K": {"600 K": -513, "900 K": -342}, "undoped_seebeck_coefficient_by_axis_microvolt_per_K": {"a": {"600 K": -380, "900 K": -275}, "c": {"600 K": -367, "900 K": -256}}, "undoped_conductivity_over_relaxation_time_1e18_per_ohm_m_s": {"600 K": 0.0056, "900 K": 0.094}, "undoped_conductivity_over_relaxation_time_by_axis_1e18_per_ohm_m_s": {"a": {"600 K": 0.0056, "900 K": 0.094}, "c": {"600 K": 0.0057, "900 K": 0.093}}, "undoped_carriers_of_each_sign_per_cm3": {"600 K": 1.5e+16, "900 K": 3.4e+17}, "fermi_level_above_the_conduction_band_bottom_eV": {"300 K": [0.06, 0.17, 0.31, null], "600 K": [-0.02, 0.11, 0.28, null], "900 K": [-0.15, 0.03, 0.25, null]}, "conductivity_mass_in_electron_masses": {"300 K": [0.058, 0.11, 0.16, null], "600 K": [0.099, 0.13, 0.17, null], "900 K": [0.14, 0.15, 0.17, null]}, "seebeck_mass_in_electron_masses": {"300 K": [0.06, 0.22, 0.59, null], "600 K": [0.18, 0.31, 0.59, null], "900 K": [0.38, 0.44, 0.63, null]}, "highest_power_factor_over_relaxation_time_1e10_W_per_m_K2_s": {"300 K": 11, "600 K": 36, "900 K": 74}, "doping_at_that_power_factor_per_cm3": {"300 K": 1e+20, "600 K": 2e+20, "900 K": 6e+20}, "seebeck_coefficient_at_that_power_factor_microvolt_per_K": {"300 K": -69, "600 K": -98, "900 K": -99}, "with_a_coefficient_of_at_least_100_microvolt_per_K": {"highest_power_factor_over_relaxation_time_1e10_W_per_m_K2_s": {"300 K": 8.8, "600 K": 36, "900 K": 74}, "doping_at_that_power_factor_per_cm3": {"300 K": 5e+19, "600 K": 2e+20, "900 K": 5e+20}, "seebeck_coefficient_at_that_power_factor_microvolt_per_K": {"300 K": -100, "600 K": -101, "900 K": -101}}, "gap_of_these_bands_eV": 0.63}, "ground_state": {"method": "r²SCAN+rVV10", "program": "dft", "energy_above_hull_meV_per_atom": 21, "magnetic_order": "none"}, "notes_on_the_results": {"notes": ["The bands are r²SCAN's, corrected by a fit to HSE06's own levels at 37 k-points. Near the edges the fit misses a point that is left out of it by about 7 meV, on average.", "The bands have a gap of 0.63 eV, against a gap of 0.26 eV in r²SCAN with spin–orbit coupling. HSE06 was made self-consistent on a thin k-mesh, which can widen a narrow gap by about 0.05 eV.", "Within 0.3 eV of their bottom, the conduction bands have minima at Γ (one valley), at the zone-boundary point k = (0.5, 0.5, 0) (2 valleys, 0.15 eV higher) and at the zone-boundary point k = (0.5, 0.5, 0) (2 valleys, 0.27 eV higher). Here k is in the reciprocal axes of the conventional cell. Valleys with a barrier of under 15 meV between them count as one.", "The undoped crystal's own electrons and holes change the coefficient by 10 μV/K or more up to 10¹⁸ per cm³ at 900 K, and the second set's often at heavier doping and lower temperature too. Those values hang on the gap, and on giving electrons and holes the same relaxation time.", "The undoped values hang on the gap, and the coefficient above all on the assumption that electrons and holes have the same relaxation time. At 600 K they hold only for a perfect crystal, since a real one's defects can outnumber so few carriers. At 300 K the gap is too wide for the sums to give them.", "A null Seebeck coefficient at one doping is where the Fermi level would lie over 0.5 eV beyond the gap, which wasn't calculated.", "The highest power factor is sought among the dopings of 10¹⁷ to 10²¹ per cm³ that give the coefficient the carriers' own sign, and leave the Fermi level within 0.5 eV of the gap. At 900 K it is still rising at one of those limits. At 300, 600 and 900 K its coefficient is under 100 μV/K in size, so the carriers' own conduction of heat would leave a poor thermoelectric."]}, "run_times": {"this_property": ["r²SCAN single point, 2 runs (8 atoms): 11 s (200 k-points) and 15 s (36 k-points) on 4 vCPUs.", "r²SCAN single point with band energies, 2 runs (8 atoms, 5×5×5 k-mesh): 12 s (bands at 10 k-points) and 15 s (bands at 61 k-points) on 4 vCPUs.", "r²SCAN+SOC single point with band energies, 4 runs (8 atoms, 75 k-points): from 16 s (bands at 12 k-points) to 48 s (bands at 94 k-points) on 16 vCPUs (AMD EPYC), summing to 2.0 min.", "r²SCAN+SOC single point with band energies, 2 runs (8 atoms, 75 k-points): 30 s (bands at 4 k-points) and 36 s (bands at 5 k-points) on 4 vCPUs (AMD EPYC).", "Gaussian-process model of a hybrid's correction to the bands, 3 runs: 1 s each on 4 vCPUs (AMD EPYC), summing to 3 s.", "HSE06+SOC single point with band energies, 2 runs (8 atoms, 16 k-points, light settings): 3.1 min (bands at 14 k-points) and 3.7 min (bands at 18 k-points) on 16 vCPUs (AMD EPYC).", "BoltzTraP2, band interpolation and Boltzmann transport (8 atoms, 18 bands, 198 irreducible k-points): 10 s on 4 vCPUs (AMD EPYC).", "BoltzTraP2, band interpolation and search for valleys (8 atoms, 18 bands, 198 irreducible k-points): 9 s on 4 vCPUs (AMD EPYC).", "Together these used 2.5 vCPU-hours."]}}